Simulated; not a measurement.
{"molecule": "MoCp(allyl)(CO)", "what": "The cross section and rate for the ionisation of (allyl)(carbonyl)(cyclopentadienyl)molybdenum by electrons, with its polarisability, in the gas", "formula": "C9H10MoO", "ligands": {"Cp": "cyclopentadienyl", "allyl": "allyl", "CO": "carbonyl"}, "about": "Each species is calculated as one molecule in vacuum, in its lowest form found. Molecules are chosen to fill series, and some have never been made.", "series": ["The ions of MoCp(CO)X, in the gas", "The ions of MoCp(allyl)(CO)ₙ, in the gas"], "method": {"structure": "The lowest form found of the neutral, a singlet, from starts that the learned potential OrbMol-v2 proposed. It was relaxed in ωB97X-D3(BJ), in PySCF.", "cross_section": "The binary-encounter-Bethe (BEB) model of Kim and Rudd (Phys. Rev. A 50, 3954), a formula with no fitted constant, on the binding and kinetic energies of Hartree–Fock orbitals from PySCF 2.15.1. Those are in def2-TZVP. The level with the largest share (63%) of the orbital that ωB97X-D3(BJ)'s ion lacks is moved to ωB97M-V's vertical ionisation energy, as is any that lies above that, and the others keep Hartree–Fock's energies, which are often too deep. The rates depend strongly on those levels, so they're rougher than the peak. It's the total over all the ions that a collision gives, but leaves out excitation followed by autoionisation. Orbitals of like energies are listed together. Atoms beyond Ne have that basis uncontracted, and SBKJC core potentials, after Huo and Kim (Chem. Phys. Lett. 319, 576). Ionisation from those cores is left out.", "on_G₀W₀'s_levels": "The same sum, on ωB97X-D3(BJ)'s orbitals in that basis, with their binding energies from PySCF's G₀W₀ (density-fitted, by analytic continuation), and with no level moved. Each estimates a band of the photoelectron spectrum, without spin–orbit coupling, though beyond about 20 eV a real band often breaks up into satellites. Levels that DFT puts deeper than 40 eV only keep DFT's energies, and are marked so. A level's make-up is Löwdin's, in the free atoms' orbitals.", "dipole_and_polarisability": "ωB97M-V without its VV10 term, in PySCF, with all electrons in x2c-TZVPPall and diffuse functions. The polarisability is the electronic part alone, from the dipole in small static fields."}, "checks_against_measurements": ["On 1 measured peak cross section of a transition metal's compound, BEB on Hartree–Fock's levels is off by 0.30 Å² (2.0%), but that is too few to judge. BEB on G₀W₀'s levels is off by 9.7%.", "The rates, and the cross sections away from the peak, aren't checked.", "On 23 measured first photoelectron bands of transition metals' compounds (mostly closed shells), G₀W₀ is off by a mean of 0.25 eV (2.6%) and at most 0.7 eV, which passes the limit of 5% that was set beforehand. Their deeper levels aren't checked.", "On 16 measured polarisabilities (of hydrides, halides, three metallocenes and OsO4), ωB97M-V is off by a mean of 0.31 Å³ (3.6%), which passes the limit of 6% that was set beforehand, as do its trends. It had no case like this one, so this counts as unchecked."], "doubts": ["Some of these results are doubtful; see the notes after them."], "vertical_ionisation_energy_eV": {"ωB97M-V": 6.86, "PBE0-D3(BJ)": 6.84, "r²SCAN-D4": 6.85, "B2GP-PLYP-D3(BJ)": 6.97}, "Hartree–Fock_orbitals_[binding_eV,kinetic_eV,electrons]": [[8.1, 44.4, 2, "moved to the ionisation energy"], [8.2, 44.5, 2], [9.2, 33.1, 2], [9.9, 32.9, 4], [11.2, 31.9, 2], [13.7, 32.5, 2], [14.5, 31.5, 4], [14.7, 35.9, 4], [15.5, 33.0, 6], [16.5, 50.6, 4], [16.8, 43.1, 2], [17.6, 30.9, 2], [19.6, 27.0, 2], [20.5, 34.7, 6], [21.1, 66.1, 2], [24.4, 37.2, 2], [26.6, 41.3, 4], [28.9, 39.5, 2], [32.2, 38.8, 2], [39.9, 76.9, 2], [49.9, 49.3, 6], [81.0, 32.7, 2], [306.2, 435.9, 18], [561.1, 794.4, 2]], "BEB_cross_section_Å²": {"8 eV": 0.296, "10 eV": 1.29, "12 eV": 3.02, "15 eV": 5.58, "20 eV": 10.8, "30 eV": 18.6, "50 eV": 25.1, "70 eV": 26.6, "100 eV": 25.9, "200 eV": 20.6, "500 eV": 12.2, "1000 eV": 7.39}, "its_peak": {"eV": 74, "Å²": 26.6}, "BEB_rate_coefficient_for_Maxwellian_electrons_m³_per_s": {"kT = 2 eV": {"value": 1.7e-15, "with_the_methods'_highest_and_lowest_ionisation_energies": [1.6e-15, 1.7e-15]}, "kT = 3 eV": {"value": 9.1e-15, "with_the_methods'_highest_and_lowest_ionisation_energies": [8.9e-15, 9.2e-15]}, "kT = 5 eV": {"value": 4.5e-14, "with_the_methods'_highest_and_lowest_ionisation_energies": [4.5e-14, 4.5e-14]}, "kT = 10 eV": {"value": 2e-13, "with_the_methods'_highest_and_lowest_ionisation_energies": [2e-13, 2e-13]}}, "on_G₀W₀'s_levels": {"G₀W₀_levels_[binding_eV,kinetic_eV,electrons,make-up]": [[6.9, 46.6, 2, "71% Mo 4d"], [7.2, 44.3, 2, "64% Mo 4d, 24% C 2p"], [8.7, 34.5, 2, "73% C 2p, 23% Mo 4d"], [9.6, 34.9, 4, "78% C 2p"], [10.4, 33.3, 2, "78% C 2p"], [12.6, 33.5, 2, "63% C 2p, 32% H 1s"], [13.2, 32.3, 2, "68% C 2p"], [13.3, 37.2, 6, "70% C 2p"], [14.1, 31.7, 2, "71% C 2p"], [14.1, 34.8, 4, "68% C 2p, 25% H 1s"], [14.5, 41.9, 2, "47% C 2p, 23% O 2p"], [14.6, 50.3, 4, "57% O 2p, 34% C 2p"], [15.8, 29.7, 2, "60% C 2p, 25% H 1s"], [17.7, 33.1, 2, "46% C 2p, 28% H 1s"], [17.8, 59.9, 2, "38% O 2p, 21% C 2s"], [18.2, 35.3, 6, "44% C 2p, 24% H 1s"], [21.1, 38.1, 2, "48% C 2s, 24% H 1s"], [22.8, 42.2, 4, "55% C 2s, 29% C 2p"], [24.5, 40.3, 2, "64% C 2s"], [27.1, 39.5, 2, "61% C 2s, 24% C 2p"], [33.3, 78.0, 2, "58% O 2s"], [44.5, 49.5, 6, "96% Mo 4p", "DFT's"], [71.5, 33.0, 2, "94% Mo 4s", "DFT's"], [280.1, 435.5, 18, "99% C 1s", "DFT's"], [524.2, 793.7, 2, "100% O 1s", "DFT's"]], "BEB_cross_section_Å²": {"8 eV": 0.456, "10 eV": 1.76, "12 eV": 3.71, "15 eV": 7.07, "20 eV": 13.5, "30 eV": 22.5, "50 eV": 29.4, "70 eV": 30.7, "100 eV": 29.6, "200 eV": 23.3, "500 eV": 13.7, "1000 eV": 8.27}, "its_peak": {"eV": 71, "Å²": 30.7}, "BEB_rate_coefficient_for_Maxwellian_electrons_m³_per_s": {"kT = 2 eV": 2.1e-15, "kT = 3 eV": 1.2e-14, "kT = 5 eV": 5.6e-14, "kT = 10 eV": 2.4e-13}, "agreement": "Its first level, at 6.86 eV, is within 1% of ωB97M-V's vertical ionisation energy. Its peak is 15% above that on Hartree–Fock's levels, and its rate at kT = 3 eV is 27% above theirs."}, "in_ωB97M-V": {"dipole_moment_D": 2.44, "mean_polarisability_Å³": 21.1}, "atoms_in_ωB97X-D3(BJ)_Å": "Mo 0.000 0.000 0.000; C 0.638 0.570 -2.213; C 1.578 -0.363 -1.711; C 2.217 0.194 -0.566; C 1.646 1.492 -0.346; C 0.659 1.709 -1.360; H -0.006 0.427 -3.080; H 1.767 -1.355 -2.124; H 3.029 -0.260 0.000; H 1.946 2.209 0.415; H 0.061 2.610 -1.484; C -2.035 -0.564 -0.627; C -2.071 0.034 0.668; C -1.567 1.382 0.717; H -2.277 -1.632 -0.721; H -2.311 0.041 -1.499; H -2.345 -0.527 1.567; H -1.877 2.062 -0.087; H -1.497 1.866 1.696; C 0.409 -0.066 1.916; O 0.658 -0.030 3.042", "notes_on_the_results": {"doubts": ["The triplet of MoCp(allyl)(CO) lies too close to its singlet to be sure of its spin."]}, "run_times": ["ωB97X-D3(BJ) relaxations of a neutral species, with its vibrations, and its single points in four functionals and with spin–orbit coupling, and its ions at that structure, its Hartree–Fock orbitals and its dipole in small fields, in PySCF (21 atoms): 1,475 s on 16 vCPUs (Intel Xeon).", "ωB97X-D3(BJ) single points of a neutral and its cation, with the neutral's Hartree–Fock orbitals and G0W0 levels, in PySCF (21 atoms): 275 s on 16 vCPUs (AMD EPYC)."]}